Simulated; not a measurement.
{"material": "ZrO2 with Lu on 6.25% of the cation sites and compensating vacancies on 1.56% of the O sites, as a (001) film at +2% biaxial strain", "wanted": "its permittivity, stiffness and piezoelectric constants", "series": ["ZrO2 with 2 X on cation sites and 1 anion vacancy, in a cell of 32 formula units, as a (001) film at +2% strain: the element X changes", "Fluorite oxides with 2 Lu on cation sites and 1 anion vacancy, in a cell of 32 formula units, as a (001) film at +2% strain: the host changes", "ZrO2 with 2 Lu on cation sites and 1 anion vacancy, in a cell of 32 formula units, as a (001) film: the strain changes"], "method": "Plane-wave PAW DFT in our DFT code, at 0 K, in a neutral periodic cell of 32 formula units, Zr30Lu2O63, with a smooth cutoff centred at 570 eV (510 in HSE06). Structures were searched with the learned potential PET-MAD, and relaxed on the forces of r²SCAN+rVV10. The cations are in one fixed quasi-random arrangement. Vacancies and guest anions are on the lowest sites that a search of each stress-free phase found. The search for the tetragonal phase leans against forms in which Hf and Zr lose their eighth bond, so such a form can lie lower. The film is a bulk cell with no surfaces, whose plane is held at this strain from the same composition's stress-free polar phase (positive is tensile). It can stretch and shear out of that plane. The other phases are clamped to that plane, each in the lowest of the orientations that fit it best. One that wasn't found may last in an orientation that fits less well. Values in r²SCAN, PBEsol and LDA are each relaxed again in that functional, on its own lattice. Gaps are between the last filled and the first empty level on four k-points that include Γ, after a search for lower electronic states, and HSE06's are on the r²SCAN+rVV10 structures. Optical permittivities and Born charges are by perturbation theory, on k-points that our DFT code refines. The ions' harmonic response, the stiffness and the Berry phases are by finite differences on the k-point (¼, ¼, ¼).", "definitions": "Permittivities are relative and at fixed strain, stiffnesses are at fixed field, and piezoelectric constants are the proper ones. All are those of one domain, with no part from moving walls, hopping defects or a change of phase. Axes 1, 2 and 3 are x, y and z, which lie along or near each cell's a, b and c. In the polar phase a is the long axis, and c points along the polarisation as counted from the fluorite structure. The tetragonal phase has a cell like the fluorite's, and its fourfold axis is that of its largest shift, which is usually a. d33f is along the normal of the film, with the plane across it clamped. A mean is a third of the trace. Stiffnesses are the slopes of the stress in the strained state, and C13 is that of σ3. The effective polar frequency is that at which one vibration with all the Born charges' strength would give the ions' part of the permittivity. The shifts are means along axis 3, for a field or a strain along it, and linearity is tested only there. Coordinations are Hoppe's effective ones.", "known_errors": ["Mean errors of r²SCAN+rVV10 against measurements at room temperature, with marks that were set beforehand: monoclinic and polar fluorites' static permittivity, 17% on 4 values (mark 25%); bulk yttria-stabilised zirconia's static permittivity, 21% on 4 values (mark 20%) and 44% on 1 change with doping, which misses; doped tetragonal and cubic films' static permittivity, 41% on 6 values (mark 25%), which misses; yttria-stabilised zirconia's optical permittivity, 9% on 1 value (mark 10%).", "For HfO2 and its alloys alone, the sizes were off by these amounts: static permittivity −31 to +145% (8 values).", "For ZrO2 and its alloys alone, the sizes were off by these amounts: static permittivity −11 to +27% (6 values); optical permittivity +9% (1 value).", "Laboratories differ by up to about half on these permittivities. Stiffnesses, piezoelectric constants, strained films and uncompensated vacancies weren't checked against measurements.", "Against denser k-meshes, in one or two doped cells, the semilocal permittivities, stiffnesses and e33 moved by 0.2% at most, and the shears' e by under 2%, but the one k-point splits tetragonal HfO2's two equal principal values by up to 6%.", "In 16 polar cells VASP, along our DFT code's patterns of shifts, differed on average by 2.9% in the ions' part of ε33, 3.7% in e33 and 0.6% in C33.", "In 3 doped hafnias, the standard deviation between two or three quasi-random arrangements was 0 to 2% in the monoclinic phase's mean static permittivity, 1 to 5% in the polar one's, 18 to 39% in the tetragonal one's and 7 to 43% in e33.", "In 5 doped zirconias, the standard deviation between two or three quasi-random arrangements was 0 to 1% in the monoclinic phase's mean static permittivity, 1 to 10% in the polar one's, 2 to 7% in the tetragonal one's and 3 to 32% in e33."], "phases": {"polar orthorhombic (Pca2₁)": {"mean_static_permittivity": {"r²SCAN+rVV10": 27.1, "r²SCAN": 28.2, "PBEsol": 28.6, "LDA": 26.3}, "static_permittivity_normal_to_the_film": {"r²SCAN+rVV10": 29.0, "r²SCAN": 30.2, "PBEsol": 29.7, "LDA": 27.3}, "static_permittivity_11_22_33": {"r²SCAN+rVV10": [22.2, 30.2, 29.0], "r²SCAN": [22.4, 32.0, 30.2], "PBEsol": [23.7, 32.4, 29.7], "LDA": [22.4, 29.2, 27.3]}, "mean_optical_permittivity": {"r²SCAN+rVV10": 4.97, "r²SCAN": 4.94, "PBEsol": 5.42, "LDA": 5.41}, "e33_C_per_m2": {"r²SCAN+rVV10": -2.02, "r²SCAN": -1.9, "PBEsol": -1.93, "LDA": -2.08}, "e31_C_per_m2": {"r²SCAN+rVV10": -2.58, "r²SCAN": -3.02, "PBEsol": -2.49, "LDA": -1.83}, "e32_C_per_m2": {"r²SCAN+rVV10": -1.98, "r²SCAN": -2.04, "PBEsol": -1.89, "LDA": -1.7}, "e15_C_per_m2": {"r²SCAN+rVV10": -0.46, "r²SCAN": -0.55, "PBEsol": -0.49, "LDA": -0.35}, "e24_C_per_m2": {"r²SCAN+rVV10": 0.55, "r²SCAN": 0.51, "PBEsol": 0.58, "LDA": 0.61}, "d33f_pm_per_V": {"r²SCAN+rVV10": -5.92, "r²SCAN": -5.55, "PBEsol": -5.88, "LDA": -6.15}, "C11_C22_C33_GPa": {"r²SCAN+rVV10": [254, 350, 340], "r²SCAN": [215, 345, 342], "PBEsol": [249, 338, 328], "LDA": [306, 360, 337]}, "C23_C13_C12_GPa": {"r²SCAN+rVV10": [108, 76, 79], "r²SCAN": [106, 63, 62], "PBEsol": [107, 78, 80], "LDA": [115, 100, 108]}, "C44_C55_C66_GPa": {"r²SCAN+rVV10": [77, 62, 92], "r²SCAN": [74, 52, 84], "PBEsol": [72, 59, 88], "LDA": [78, 72, 100]}, "gap_eV": {"r²SCAN+rVV10": 3.72, "r²SCAN": 3.81, "PBEsol": 3.34, "LDA": 3.29, "HSE06": 4.84}, "lattice_constants_A": {"r²SCAN+rVV10": [5.38, 5.172, 5.046], "r²SCAN": [5.395, 5.184, 5.063], "PBEsol": [5.366, 5.162, 5.032], "LDA": [5.32, 5.127, 4.986]}, "what_explains_them_in_r²SCAN+rVV10": {"angles_deg": [89.8, 89.9, 90.0], "volume_per_cation_site_A3": 35.1, "density_g_per_cm3": 6.053, "by_element": {"Lu": {"coordination": 6.3, "bond_A": 2.235, "bader_charge_e": 2.21, "mean_born_charge_e": 3.87, "shift_against_O_pm_per_MV_per_cm": 1.15, "shift_against_O_pm_per_percent_of_strain": -1.87}, "Zr": {"coordination": 6.5, "bond_A": 2.154, "bader_charge_e": 2.69, "mean_born_charge_e": 5.34, "shift_against_O_pm_per_MV_per_cm": 1.04, "shift_against_O_pm_per_percent_of_strain": -1.39}, "O": {"coordination": 3.3, "bond_A": 2.158, "bader_charge_e": -1.35, "mean_born_charge_e": -2.66}}, "mean_stress_in_the_plane_GPa": 7.8, "anions'_mean_polar_shift_A": 0.25, "vacancies'_and_guest_anions'_sites": [{"what": "anion vacancy", "bonded_sites": ["Lu", "Zr", "Zr"], "nearest_dopant_A": 2.1}], "effective_polar_frequency_per_cm": 281, "ions'_part_of_the_permittivity_33": {"linear": 24.1, "between fields of ±1 MV/cm": 24.2}, "with_the_ions_clamped": {"e33_C_per_m2": 0.57, "C33_GPa": 398}, "ions'_part_of_e33_C_per_m2": {"linear": -2.58, "between strains of ±0.5%": -2.59}}}, "tetragonal (P4₂/nmc)": {"not_found": "It distorted past our own limits for counting it as that phase. It ended 0.49 Å rms from the pure tetragonal phase, with 0 atoms over 0.7 Å from its sites, and 17% of the way to the antipolar phase."}, "monoclinic (P2₁/c)": {"orientation": "It has its long axis (when stress-free) in the film's plane and its twofold axis in the film's plane.", "mean_static_permittivity": {"r²SCAN+rVV10": 19.2, "r²SCAN": 19.7, "PBEsol": 20.1, "LDA": 18.9}, "static_permittivity_normal_to_the_film": {"r²SCAN+rVV10": 21.6, "r²SCAN": 22.0, "PBEsol": 22.6, "LDA": 21.3}, "static_permittivity's_principal_values": {"r²SCAN+rVV10": [16.3, 19.6, 21.6], "r²SCAN": [16.7, 20.2, 22.1], "PBEsol": [17.1, 20.5, 22.6], "LDA": [16.1, 19.3, 21.3]}, "mean_optical_permittivity": {"r²SCAN+rVV10": 4.78, "r²SCAN": 4.76, "PBEsol": 5.2, "LDA": 5.19}, "gap_eV": {"r²SCAN+rVV10": 3.89, "r²SCAN": 3.98, "PBEsol": 3.49, "LDA": 3.43, "HSE06": 5.01}, "lattice_constants_A": {"r²SCAN+rVV10": [5.38, 5.172, 5.168], "r²SCAN": [5.395, 5.184, 5.18], "PBEsol": [5.366, 5.162, 5.161], "LDA": [5.32, 5.127, 5.121]}, "what_explains_them_in_r²SCAN+rVV10": {"angles_deg": [90.2, 99.5, 90.0], "volume_per_cation_site_A3": 35.45, "density_g_per_cm3": 5.993, "by_element": {"Lu": {"coordination": 6.3, "bond_A": 2.203, "bader_charge_e": 2.2, "mean_born_charge_e": 3.82, "shift_against_O_pm_per_MV_per_cm": 0.52}, "Zr": {"coordination": 6.6, "bond_A": 2.139, "bader_charge_e": 2.68, "mean_born_charge_e": 5.27, "shift_against_O_pm_per_MV_per_cm": 0.65}, "O": {"coordination": 3.4, "bond_A": 2.143, "bader_charge_e": -1.35, "mean_born_charge_e": -2.63}}, "mean_stress_in_the_plane_GPa": 0.0, "vacancies'_and_guest_anions'_sites": [{"what": "anion vacancy", "bonded_sites": ["Lu", "Zr", "Zr"], "nearest_dopant_A": 2.1}], "effective_polar_frequency_per_cm": 347, "ions'_part_of_the_permittivity_33": {"linear": 16.7, "between fields of ±1 MV/cm": 16.7}}}}, "changes": {"from": "ZrO2 with Lu on 6.25% of the cation sites and compensating vacancies on 1.56% of the O sites, as a (001) film at 0% biaxial strain", "the polar phase's static permittivity normal to the film": {"r²SCAN+rVV10": 1.6, "r²SCAN": 2.1, "PBEsol": 1.7, "LDA": 0.7, "methods_agree_on_the_sign": "yes"}, "the polar phase's e33, in C/m²": {"r²SCAN+rVV10": -0.59, "r²SCAN": -0.66, "PBEsol": -0.59, "LDA": -0.52, "methods_agree_on_the_sign": "yes"}, "the polar phase's d33 with its plane clamped, in pm/V": {"r²SCAN+rVV10": -2.09, "r²SCAN": -2.27, "PBEsol": -2.19, "LDA": -2.0, "methods_agree_on_the_sign": "yes"}}, "r²SCAN+rVV10_structure_of_the_polar_phase": {"cell_A": [[10.76, 0.0, 0.0], [0.0, 10.345, 0.0], [0.013, 0.043, 10.092]], "fractional_positions": {"Lu": "0.9872 0.9946 0.9982; 0.7712 0.4783 0.7410", "Zr": "0.9857 0.9919 0.5017; 0.0154 0.7550 0.7510; 0.0167 0.7571 0.2496; 0.9848 0.4928 0.9990; 0.9852 0.4937 0.4971; 0.0157 0.2558 0.7519; 0.0156 0.2584 0.2484; 0.7667 0.9909 0.7476; 0.7672 0.9963 0.2547; 0.7420 0.7690 0.0193; 0.7361 0.7575 0.5003; 0.7641 0.4931 0.2495; 0.7361 0.2564 0.0008; 0.7345 0.2547 0.4968; 0.4852 0.9930 0.9974; 0.4840 0.9960 0.4967; 0.4979 0.7635 0.7419; 0.5129 0.7574 0.2496; 0.4871 0.4919 0.0029; 0.4881 0.4898 0.5039; 0.5155 0.2564 0.7510; 0.5141 0.2579 0.2490; 0.2593 0.9940 0.7498; 0.2643 0.9929 0.2474; 0.2348 0.7564 0.9994; 0.2334 0.7570 0.4987; 0.2659 0.4895 0.7505; 0.2660 0.4927 0.2517; 0.2336 0.2596 0.0035; 0.2338 0.2565 0.4994", "O": "0.8541 0.8530 0.8747; 0.8888 0.8572 0.6266; 0.8616 0.8610 0.3787; 0.8828 0.8554 0.1319; 0.9252 0.5970 0.8270; 0.8240 0.5957 0.5654; 0.9333 0.5923 0.3188; 0.8150 0.5930 0.0690; 0.8698 0.3470 0.8773; 0.8908 0.3551 0.6215; 0.8589 0.3606 0.3743; 0.8890 0.3642 0.1267; 0.9299 0.0896 0.8101; 0.8144 0.0880 0.5684; 0.9322 0.0949 0.3253; 0.8157 0.0976 0.0804; 0.6097 0.8592 0.8783; 0.6345 0.8880 0.6274; 0.6086 0.8880 0.3770; 0.6374 0.8983 0.1287; 0.5811 0.6456 0.5966; 0.6821 0.6586 0.3245; 0.5747 0.6554 0.0740; 0.6127 0.3912 0.8747; 0.6347 0.3798 0.6199; 0.6107 0.3920 0.3727; 0.6388 0.3890 0.1251; 0.6785 0.1487 0.8282; 0.5669 0.1529 0.5747; 0.6783 0.1566 0.3243; 0.5645 0.1579 0.0722; 0.3573 0.8602 0.8713; 0.3833 0.8619 0.6194; 0.3589 0.8591 0.3712; 0.3916 0.8593 0.1211; 0.4423 0.5957 0.8295; 0.3263 0.5993 0.5807; 0.4338 0.5958 0.3303; 0.3224 0.5952 0.0780; 0.3635 0.3596 0.8760; 0.3893 0.3596 0.6265; 0.3621 0.3608 0.3773; 0.3875 0.3594 0.1269; 0.4330 0.0881 0.8200; 0.3166 0.0942 0.5733; 0.4312 0.0938 0.3226; 0.3196 0.0916 0.0707; 0.1140 0.8842 0.8708; 0.1376 0.8906 0.6224; 0.1100 0.8902 0.3745; 0.1427 0.8861 0.1267; 0.1835 0.6515 0.8250; 0.0715 0.6546 0.5749; 0.1815 0.6547 0.3261; 0.0676 0.6577 0.0725; 0.1140 0.3917 0.8757; 0.1409 0.3908 0.6255; 0.1113 0.3895 0.3750; 0.1401 0.3970 0.1261; 0.1809 0.1561 0.8268; 0.0685 0.1563 0.5731; 0.1831 0.1567 0.3232; 0.0723 0.1666 0.0766"}}, "run_times": ["one phase's search with PET-MAD, and its r²SCAN+rVV10 relaxations in our DFT code, 6 runs (95 atoms): 567 to 1,970 s each on 4 vCPUs (AMD EPYC).", "one phase's r²SCAN+rVV10 relaxations in our DFT code as a clamped film, with starts and steps from PET-MAD, 3 runs (95 atoms): 185 to 295 s each on 8 vCPUs (AMD EPYC, Intel Xeon).", "r²SCAN+rVV10 relaxations and responses to fields and strains, for 2 phases, in our DFT code (95 atoms): 4,042 s on 16 vCPUs (Intel Xeon).", "the phases relaxed again in r²SCAN, in our DFT code, with steps from PET-MAD (95 atoms): 368 s on 8 vCPUs (Intel Xeon).", "r²SCAN relaxations and responses to fields and strains, for 2 phases, in our DFT code (95 atoms): 3,074 s on 16 vCPUs (Intel Xeon).", "the phases relaxed again in PBEsol, in our DFT code, with steps from PET-MAD (95 atoms): 178 s on 8 vCPUs (Intel Xeon).", "PBEsol relaxations and responses to fields and strains, for 2 phases, in our DFT code (95 atoms): 1,343 s on 16 vCPUs (Intel Xeon).", "the phases relaxed again in LDA, in our DFT code, with steps from PET-MAD (95 atoms): 413 s on 8 vCPUs (Intel Xeon).", "LDA relaxations and responses to fields and strains, for 2 phases, in our DFT code (95 atoms): 1,034 s on 16 vCPUs (Intel Xeon).", "HSE06 single points in our DFT code, with a search for lower electronic states (95 atoms): 20 s on one H100."]}